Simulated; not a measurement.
{"material": "amorphous SiO₂/largely crystalline HfO₂ with an oxide layer of 50% Ba and 50% La, at 3.6×10¹⁴ cations/cm²", "family": "thinner and thicker dipole layers between amorphous silica and largely crystalline hafnia", "design": {"dopant": "La", "codopant": "Ba", "share": 50, "cations": 4}, "added_cations_1e14_per_cm2": {"Ba": 1.81, "La": 1.81}, "method": "Learned potentials made this structure. NEP89 quenched the two films, and PET-MAD relaxed them, and then, with every mass set to 25 u, melted the middle of the stack at 5000 K, held it at 3200 K for 4.5 ps, cooled it to 1400 K in 9 ps and then to 100 K, and relaxed it. r²SCAN at 500 eV (PAW, Γ point, dipole correction) then relaxed it for up to 12 steps, towards 0.12 eV/Å. Atoms tagged 0 stayed where the potentials put them, and those tagged 2 moved as one body. The undoped stacks' and crystalline oxides' values were calculated beforehand in the DFT code, with the same PAW files. A threshold shift is the vacuum step of a blank, which is the same stack with a layer of HfO₂, less this stack's. The blank's layer has as many cations as this one. What HSE06 adds to the blank is taken from a blank with eight. No cell was tested for whether bonds still join the silica to the hafnia.", "check_against_measurements": "At this dose the method failed its check. With La, Al and Y, mean shifts from the blank were 0.165 V off, where predicting no shift gives 0.166, though the three came out in the measured order. From the stack with no layer, which wasn't the check's zero, they were 0.05 V off. The measured values were interpolated or scaled from other doses, and the other elements and quantities are unchecked at this one. No measured shift was compared for Ba. Measured with La alone, in other stacks: −55 mV for each 10¹⁴/cm² (Suarez-Segovia et al., IEEE Electron Device Letters), and −0.35 V from a cap of unknown dose (Sato et al., VLSI Symposium 2008).", "limits": "There is no silicon channel, gate metal or fixed charge, and the layer was put at the interface by hand. The potentials have no explicit long-range electrostatics. PET-MAD's energies favour large dipoles more than r²SCAN's do, so it probably exaggerates differences between layers. The slab's free faces can set its gap. The melt's height is fixed by an assumed volume for each oxide, which the added thickness mostly repeats.", "note": "This is one small glass. Its step scatters from glass to glass by 0.6 to 1.2 V, depending on the layer, so only the mean of many is a prediction. A state's shares are as the DFT code divides it among the atoms, and another division would give other shares.", "zero_of_the_shifts": "The blank only adds HfO₂ to HfO₂, which should shift nothing, yet its vacuum step lies 0.21 ± 0.05 V from that of the stack with no layer, for an unknown cause. So the zero of these shifts is unsure by about that much, and those from the blank were mostly more negative than the measured ones.", "threshold_shift_of_all_cells_V": {"mean": -0.642, "standard_error": 0.069, "cells": 128, "mean_from_the_stack_with_no_layer": -0.429}, "r2SCAN": {"vacuum_step_hafnia_less_silica_eV": -0.021, "slab_gap_eV": 3.751, "highest_filled_state_shares": {"O": 0.95, "Si": 0.0, "Hf": 0.05, "La": 0.0, "Ba": 0.0}, "lowest_empty_state_shares": {"O": 0.62, "Si": 0.35, "Hf": 0.0, "La": 0.01, "Ba": 0.01}, "threshold_shift_V": -1.858, "largest_force_left_eV_per_angstrom": 0.084, "dopants": {"Ba": {"effective_coordination_number": 5.76, "oxygen_bond_angstrom": 2.745, "share_of_its_oxygens_on_Si": 0.54, "share_of_its_oxygens_on_Hf": 0.69}, "La": {"effective_coordination_number": 4.12, "oxygen_bond_angstrom": 2.34, "share_of_its_oxygens_on_Si": 0.7, "share_of_its_oxygens_on_Hf": 0.6}}, "Si_O_Si_bridges": 42, "oxygens_on_one_Si": 12, "O_O_bonds": 0}, "structure_from_the_learned_potentials": {"cell_angstrom": [10.5, 10.5, 28.0], "elements": "O Si Si O O Si Si O O Si O O O O O O Si Si O O O O O Si O O O O O Si O O Si Si Si O O O O O Si O Si O O Si O Si O O O O O O Si Si Si O Si O Si O O O O O Si Si Si O O O O O Hf O O O O O Hf O Hf O Hf O O O O Hf O O O O O Hf O Hf Hf O Hf O O Hf Hf O O O O Hf O O Hf O O Hf Hf O Hf Hf O Hf Hf O O O Hf O O O O Hf O Hf O O Hf Hf O O O O O O O La Ba O Ba O La O O", "tags": "100010010110110111110011000011111010011100101100100110011100101100100111222212212121221211222221122221211212112212211212111111212112211222111111111111111", "positions_angstrom": [[0.379, 4.761, 11.768], [0.858, 0.258, 6.582], [0.683, 7.931, 6.234], [0.767, 7.976, 7.864], [8.566, 8.277, 18.369], [5.648, 7.048, 6.489], [1.409, 3.101, 6.647], [4.924, 8.466, 11.857], [6.904, 7.275, 5.436], [5.373, 1.594, 13.962], [0.376, 9.321, 12.391], [8.52, 2.298, 8.11], [6.16, 3.088, 17.081], [5.055, 2.414, 12.485], [2.857, 6.079, 7.954], [4.347, 1.799, 15.188], [1.771, 5.623, 11.942], [7.374, 6.592, 15.486], [9.301, 7.539, 11.148], [2.196, 8.443, 9.681], [10.346, 3.455, 6.389], [1.143, 9.414, 5.7], [0.718, 8.499, 14.878], [9.619, 9.132, 11.376], [4.306, 6.373, 5.833], [8.108, 4.556, 6.888], [7.948, 8.412, 7.521], [8.141, 2.042, 5.636], [6.467, 1.773, 10.244], [7.715, 2.66, 9.532], [8.305, 5.173, 11.715], [2.218, 5.927, 10.405], [5.581, 8.019, 10.443], [8.178, 8.204, 5.9], [4.956, 1.779, 10.932], [1.36, 10.481, 8.105], [1.685, 6.778, 5.706], [1.402, 2.228, 10.897], [6.285, 9.194, 9.538], [2.863, 9.29, 13.272], [8.206, 0.493, 6.19], [6.148, 6.028, 7.637], [9.447, 3.973, 11.751], [6.993, 0.261, 7.285], [1.538, 7.01, 12.774], [4.217, 9.773, 12.486], [1.627, 2.932, 8.234], [8.802, 3.104, 6.713], [10.175, 9.583, 9.892], [5.395, 8.51, 7.218], [6.852, 3.969, 9.139], [8.951, 3.004, 10.518], [4.446, 7.209, 9.652], [9.749, 0.4, 6.704], [2.838, 5.842, 6.36], [2.261, 2.529, 9.68], [8.216, 6.449, 10.723], [6.676, 6.935, 10.944], [6.639, 9.308, 7.953], [1.596, 1.596, 6.014], [1.338, 8.497, 13.403], [2.412, 4.269, 6.074], [4.218, 0.343, 11.239], [3.893, 2.508, 9.861], [9.667, 7.594, 5.711], [8.064, 9.692, 5.195], [2.871, 6.957, 9.358], [0.899, 9.18, 8.955], [7.376, 5.182, 8.205], [8.388, 6.038, 9.154], [9.3, 3.12, 13.073], [2.96, 4.854, 12.693], [4.635, 6.565, 20.993], [4.305, 8.314, 22.804], [3.157, 10.065, 22.378], [7.114, 4.815, 22.758], [0.615, 6.669, 17.183], [9.558, 8.318, 22.801], [7.157, 10.068, 20.799], [6.119, 7.136, 14.448], [0.493, 1.315, 21.272], [8.536, 10.106, 16.709], [5.75, 4.814, 21.28], [0.804, 2.899, 17.125], [3.16, 3.064, 22.376], [1.862, 4.82, 22.754], [5.901, 1.427, 19.122], [7.163, 6.559, 20.797], [8.745, 3.143, 17.053], [9.805, 8.235, 16.632], [4.633, 3.065, 20.985], [4.631, 10.067, 20.994], [9.884, 6.568, 20.988], [1.86, 1.315, 22.744], [9.558, 4.82, 22.805], [7.243, 9.949, 18.484], [0.526, 9.999, 17.149], [8.413, 6.565, 22.381], [5.748, 1.317, 21.283], [9.556, 1.311, 22.8], [8.411, 3.066, 22.386], [3.524, 6.05, 17.705], [1.907, 3.069, 20.792], [4.849, 1.532, 17.338], [4.927, 4.83, 17.12], [7.163, 3.065, 20.8], [5.814, 10.277, 17.036], [9.883, 3.069, 20.996], [3.104, 0.991, 18.242], [2.007, 2.849, 18.672], [9.877, 10.065, 20.983], [7.116, 8.314, 22.75], [10.08, 4.81, 17.358], [1.907, 10.062, 20.791], [1.912, 6.564, 20.792], [9.823, 1.204, 17.231], [7.422, 3.11, 18.687], [4.302, 1.319, 22.804], [7.414, 6.599, 18.657], [3.16, 6.564, 22.379], [6.025, 4.846, 19.064], [8.63, 3.337, 14.926], [1.792, 9.97, 18.697], [7.422, 5.038, 14.817], [3.01, 8.522, 18.208], [1.04, 4.768, 19.008], [0.498, 4.819, 21.277], [4.387, 4.855, 15.206], [1.864, 8.317, 22.748], [8.641, 6.269, 16.782], [9.583, 1.479, 15.207], [8.411, 10.064, 22.38], [7.114, 1.319, 22.759], [1.98, 6.781, 18.664], [6.145, 8.276, 19.155], [4.304, 4.811, 22.799], [0.497, 8.318, 21.273], [5.746, 8.316, 21.28], [5.245, 10.46, 13.58], [8.408, 1.23, 18.713], [6.284, 6.515, 16.867], [3.636, 3.335, 17.64], [0.662, 1.306, 19.153], [10.205, 4.479, 15.35], [0.687, 8.313, 19.258], [8.193, 10.283, 14.275], [1.999, 3.366, 14.63], [6.91, 1.902, 14.334], [4.34, 8.294, 16.099], [8.371, 7.948, 15.153], [5.358, 5.36, 13.323], [8.386, 9.903, 12.001], [8.636, 4.85, 18.909]]}, "structure_after_r2SCAN": {"cell_angstrom": [10.5, 10.5, 28.0], "elements": "O Si Si O O Si Si O O Si O O O O O O Si Si O O O O O Si O O O O O Si O O Si Si Si O O O O O Si O Si O O Si O Si O O O O O O Si Si Si O Si O Si O O O O O Si Si Si O O O O O Hf O O O O O Hf O Hf O Hf O O O O Hf O O O O O Hf O Hf Hf O Hf O O Hf Hf O O O O Hf O O Hf O O Hf Hf O Hf Hf O Hf Hf O O O Hf O O O O Hf O Hf O O Hf Hf O O O O O O O La Ba O Ba O La O O", "tags": "100010010110110111110011000011111010011100101100100110011100101100100111222212212121221211222221122221211212112212211212111111212112211222111111111111111", "positions_angstrom": [[0.407, 4.807, 11.678], [0.858, 0.258, 6.582], [0.683, 7.931, 6.234], [0.767, 7.976, 7.864], [8.839, 8.182, 18.12], [5.648, 7.048, 6.489], [1.409, 3.101, 6.647], [4.95, 8.453, 11.788], [6.904, 7.275, 5.436], [5.436, 1.635, 13.757], [0.417, 9.344, 12.289], [8.52, 2.298, 8.11], [6.487, 2.996, 16.716], [5.053, 2.436, 12.306], [2.857, 6.079, 7.954], [4.416, 1.761, 14.977], [1.834, 5.607, 11.876], [7.604, 6.534, 15.18], [9.344, 7.523, 11.106], [2.193, 8.428, 9.681], [10.346, 3.455, 6.389], [1.143, 9.414, 5.7], [0.908, 8.415, 14.705], [9.623, 9.126, 11.336], [4.306, 6.373, 5.833], [8.108, 4.556, 6.888], [7.948, 8.412, 7.521], [8.141, 2.042, 5.636], [6.522, 1.733, 10.157], [7.742, 2.666, 9.511], [8.33, 5.147, 11.637], [2.294, 5.841, 10.33], [5.612, 7.999, 10.394], [8.178, 8.204, 5.9], [4.995, 1.772, 10.784], [1.36, 10.481, 8.105], [1.685, 6.778, 5.706], [1.564, 2.289, 10.94], [6.306, 9.201, 9.528], [2.904, 9.4, 13.096], [8.206, 0.493, 6.19], [6.148, 6.028, 7.637], [9.506, 3.982, 11.662], [6.993, 0.261, 7.285], [1.689, 7.072, 12.549], [4.274, 9.808, 12.327], [1.627, 2.932, 8.234], [8.802, 3.104, 6.713], [10.147, 9.589, 9.842], [5.395, 8.51, 7.218], [6.852, 3.969, 9.139], [9.018, 3.036, 10.416], [4.469, 7.215, 9.594], [9.749, 0.4, 6.704], [2.838, 5.842, 6.36], [2.328, 2.591, 9.656], [8.262, 6.443, 10.676], [6.713, 6.915, 10.855], [6.639, 9.308, 7.953], [1.596, 1.596, 6.014], [1.448, 8.52, 13.223], [2.412, 4.269, 6.074], [4.253, 0.336, 11.046], [3.96, 2.53, 9.712], [9.667, 7.594, 5.711], [8.064, 9.692, 5.195], [2.889, 6.951, 9.349], [0.899, 9.18, 8.955], [7.376, 5.182, 8.205], [8.426, 6.034, 9.104], [9.435, 3.018, 12.9], [2.961, 4.782, 12.636], [4.922, 6.465, 20.639], [4.592, 8.214, 22.45], [3.443, 9.965, 22.024], [7.401, 4.715, 22.404], [0.884, 6.568, 16.852], [9.845, 8.218, 22.447], [7.443, 9.968, 20.444], [6.339, 7.11, 14.167], [0.78, 1.215, 20.918], [8.825, 9.981, 16.472], [6.036, 4.714, 20.926], [1.111, 2.782, 16.716], [3.446, 2.964, 22.022], [2.148, 4.72, 22.4], [6.177, 1.276, 18.77], [7.449, 6.459, 20.442], [9.047, 3.054, 16.789], [10.072, 8.144, 16.356], [4.919, 2.965, 20.631], [4.918, 9.967, 20.64], [10.17, 6.468, 20.634], [2.147, 1.215, 22.39], [9.844, 4.72, 22.45], [7.503, 9.866, 18.172], [0.803, 9.934, 16.815], [8.699, 6.465, 22.027], [6.034, 1.217, 20.929], [9.842, 1.211, 22.446], [8.698, 2.966, 22.032], [3.755, 5.981, 17.26], [2.194, 2.969, 20.438], [5.114, 1.462, 17.022], [5.198, 4.742, 16.846], [7.45, 2.965, 20.446], [6.162, 10.246, 16.583], [10.17, 2.969, 20.642], [3.338, 0.877, 17.785], [2.272, 2.756, 18.301], [10.164, 9.965, 20.629], [7.403, 8.214, 22.396], [10.371, 4.731, 17.0], [2.194, 9.962, 20.437], [2.198, 6.464, 20.438], [10.095, 1.111, 16.932], [7.707, 3.036, 18.365], [4.588, 1.219, 22.45], [7.708, 6.511, 18.33], [3.446, 6.464, 22.025], [6.319, 4.756, 18.729], [8.69, 3.247, 14.742], [2.065, 9.878, 18.356], [7.641, 5.007, 14.497], [3.307, 8.418, 17.959], [1.325, 4.656, 18.643], [0.785, 4.719, 20.923], [4.759, 4.637, 14.933], [2.151, 8.217, 22.394], [8.901, 6.187, 16.465], [9.669, 1.373, 14.93], [8.697, 9.964, 22.026], [7.4, 1.219, 22.405], [2.254, 6.682, 18.323], [6.392, 8.202, 18.785], [4.59, 4.711, 22.445], [0.784, 8.218, 20.919], [6.032, 8.216, 20.926], [5.346, 10.502, 13.356], [8.686, 1.15, 18.406], [6.543, 6.432, 16.562], [4.049, 3.253, 17.603], [0.939, 1.217, 18.802], [10.353, 4.356, 15.014], [0.95, 8.214, 18.888], [8.073, 10.187, 14.225], [1.707, 2.84, 13.957], [6.973, 1.953, 14.069], [4.603, 8.21, 15.87], [8.59, 7.89, 14.887], [5.49, 5.311, 13.082], [8.372, 9.866, 11.938], [8.93, 4.77, 18.581]]}, "run_times": ["melt and quench of 2 cells with the learned potential PET-MAD, 64 runs (153 atoms): 1,863 to 4,908 s each on 4 vCPUs (AMD EPYC, Intel Xeon).", "r²SCAN relaxation, 128 runs (153 atoms): 119 to 816 s each on 16 vCPUs (AMD EPYC, Intel Xeon).", "HSE06 single point, 4 runs (153 atoms): 329 to 444 s each on 16 vCPUs (AMD EPYC)."]}